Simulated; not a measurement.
{"material": "Pm-3m ScAl₃(111) on P6₃/mmc Sm(0001)", "family": "joints between two conductors", "design": {"substrate": "Sm", "film": "ScAl3", "fit": 1}, "method": "One abrupt interface between two stoichiometric slabs in vacuum, at 0 K, with the film strained to the substrate. Indices are on the axes of each space group's standard setting. Each crystal was relaxed beforehand in r²SCAN+rVV10 in VASP. The learned potential PET-MAD ranked its faces and endings, and with D3 chose the arrangement, and but for magnetic metals and some other magnets set the film's thinning and inner displacements and each slab's far face, which DFT holds as they are. r²SCAN+rVV10 in our DFT code (PAW, 480 eV, dipole correction) relaxed up to 6 Å on each side of the interface, and the same atoms of each slab alone, for up to three pairs of endings. The values are those of the pair with the highest work of separation less the cost of its two cuts, which is the potential's less what the bare slabs gain in DFT.", "check_against_measurements": {"summary": "The works were compared with published values for 30 pairs. The 6 pairs of solid elements, whose values rest on estimated surface energies, were 0.27 J/m² off (root mean square), but the 24 of a metal on a carbide, nitride or boride, mostly measured as liquid drops and then raised by 28% (the median by which the solid metals' calculated surface energies exceed their liquids' measured surface tensions), were 1.3 J/m² too high on average, and their differences hardly beat predicting none (1.15 against 1.26 J/m²). The work functions of 41 faces, nearly all of elements, were 0.31 eV off, and 0.11 eV too low on average. Works between other compounds, and the distance, are unchecked. About a fifth of the library was added after this comparison: most of its magnets, ordered alloys and semimetals, every crystal of over 24 atoms, and those with Pr, Nd or a noble gas.", "properties": {"work of separation": {"bar": "missed, with an error in a change of 1.18 J/m², against a bar of 0.45 and 1.44 for predicting no change", "least_change_taken_as_resolved": "1.45 J/m²"}, "contact potential": {"bar": "missed, with an error in a change of 0.41 eV, against a bar of 0.30 and 0.82 for predicting no change", "least_change_taken_as_resolved": "0.45 eV"}}}, "known_limit": "Where our DFT code holds a lanthanide's 4f shell in the core, it uses pslibrary's PAW files with an added f projector. That projector was set by agreement with VASP, so a repeat in VASP isn't wholly independent.", "warnings": ["The 4f electrons of Sm are held in the core, as for a trivalent atom, by pslibrary's PAW files with an added f projector that was set by agreement with VASP.", "Nothing tests how far the two crystals would react in time, or whether this interface could be grown. Other faces, endings or oxygen contents can give very different values."], "substrate": {"formula": "Sm", "space_group": "P6_3/mmc", "lattice_lengths_A": [3.631, 3.631, 11.685], "face": "(0001)", "cells_in_the_ending": 1, "outer_planes_before_relaxing": "Sm, Sm at 2.9 Å", "bare_work_function_eV": 3.37}, "film": {"formula": "ScAl3", "space_group": "Pm-3m", "lattice_lengths_A": [4.079, 4.079, 4.079], "face": "(111)", "cells_in_the_ending": 1, "outer_planes_before_relaxing": "ScAl₃, ScAl₃ at 2.4 Å", "on_the_relaxed_bare_face": "each element's outermost atom lies at a depth of 0.0 Å for Al and 0.2 Å for Sc", "note": "The lattice lengths are the unstrained crystal's, and the bare levels the strained film's.", "bare_work_function_eV": 4.43}, "fit": "3 cells of ScAl₃(111) on 7 of Sm(0001), with [1-21] along [5-4-10], in 79.9 Å² and 88 atoms; the film is strained by −3.9% and −3.9% in the plane and +1.7% along its normal", "values": {"work_of_separation_J_per_m2": 2.48, "shortest_distance_across_A": 2.96, "contact_potential_eV": 1.06}, "standard_errors": {}, "definitions": {"work_of_separation_J_per_m2": "The energy to part the interface into two relaxed slabs, with the film still strained.", "shortest_distance_across_A": "The shortest distance between an atom of the substrate and one of the film.", "contact_potential_eV": "The film's work function less the substrate's, on the bare faces that join."}, "search": ["the learned potential PET-MAD, with D3's dispersion, relaxed 32 placings, and has a work of separation of 2.57 J/m² for this one", "Sm ends, before relaxing and in one cell of its face, in Sm, Sm at 2.9 Å", "ScAl₃ ends, before relaxing and in one cell of its face, in ScAl₃, ScAl₃ at 2.4 Å", "the potential has no spin, and was given Y in place of Sm"], "other_endings": [], "bonding": "shortest distance across 2.96 Å (Al–Sm, the film's atom first); contacts within 1.17 times their covalent radii and 0.7 Å of both atoms' shortest: Al–Sm 22.5 per nm² at 2.96–3.56 Å, Sc–Sm 3.8 per nm² at 3.21–3.23 Å", "structure": {"cell_A": [[-1.816, 9.435, 0.0], [-7.263, -6.29, 0.0], [0.0, 0.0, 34.56]], "symbols": "Sm Sm Sm Sm Sm Sm Sm Sm Sm Sm Sm Sm Sm Sm Sm Sm Sm Sm Sm Sm Sm Sm Sm Sm Sm Sm Sm Sm Sc Al Al Al Sc Al Al Al Sc Al Al Al Sc Al Al Al Sc Al Al Al Sc Al Al Al Sc Al Al Al Sc Al Al Al Sc Al Al Al Sc Al Al Al Sc Al Al Al Sc Al Al Al Sc Al Al Al Sc Al Al Al Sc Al Al Al", "substrate_atoms": 28, "positions_from_the_learned_potential_A": [[-5.45, -1.06, 6.79], [-5.44, -3.14, 9.57], [-3.65, -2.12, 12.48], [-5.44, -3.05, 15.47], [-7.26, 2.09, 6.79], [-7.26, 0.0, 9.57], [-5.45, 1.04, 12.47], [-7.3, 0.0, 15.24], [-3.63, 2.09, 6.79], [-3.63, 0.0, 9.57], [-1.79, 1.04, 12.52], [-3.62, -0.05, 15.23], [-5.45, 5.23, 6.79], [-5.44, 3.15, 9.57], [-3.61, 4.18, 12.48], [-5.41, 3.15, 15.24], [-7.26, -4.2, 6.79], [-9.07, 3.15, 9.57], [-7.27, 4.21, 12.52], [-9.0, 3.07, 15.46], [-1.81, 5.23, 6.79], [-1.81, 3.15, 9.57], [-7.28, -2.12, 12.52], [-1.9, 3.09, 15.46], [-1.81, -1.06, 6.79], [-3.63, 6.29, 9.57], [-1.82, 7.35, 12.48], [-3.63, 6.27, 15.31], [-3.61, 6.28, 27.65], [-7.25, 3.13, 27.77], [-8.15, 0.53, 27.77], [-0.87, -0.54, 27.77], [-2.4, -0.01, 25.26], [-2.39, 7.33, 25.32], [-6.93, -5.78, 25.32], [-3.31, -2.63, 25.32], [-8.45, 2.08, 22.92], [-4.82, 5.23, 22.92], [-2.09, -1.58, 22.91], [-2.1, 5.75, 22.92], [-3.61, 6.28, 20.43], [-7.22, 3.13, 20.54], [-8.15, 0.53, 20.48], [-0.89, -0.55, 20.56], [-2.37, -0.03, 18.2], [-2.34, 7.37, 17.92], [-6.91, -5.74, 18.32], [-3.38, -2.6, 17.93], [-5.42, 1.04, 27.65], [-1.8, 4.18, 27.77], [-2.7, 1.57, 27.77], [-4.5, 3.66, 27.77], [-6.03, 4.18, 25.26], [-4.21, 2.09, 25.32], [-3.3, 4.7, 25.32], [-6.94, 1.56, 25.32], [-3.0, 3.13, 22.92], [-6.63, -0.01, 22.92], [-5.72, 2.61, 22.91], [-3.91, 0.51, 22.92], [-5.42, 1.04, 20.48], [-1.8, 4.2, 20.56], [-2.72, 1.54, 20.54], [-4.5, 3.65, 20.49], [-6.03, 4.22, 18.21], [-4.19, 2.04, 17.87], [-3.3, 4.63, 17.93], [-6.91, 1.61, 17.88], [-7.24, -4.2, 27.65], [-3.62, -1.06, 27.77], [-4.52, -3.67, 27.77], [-6.32, -1.59, 27.77], [-7.84, -1.06, 25.26], [-6.02, -3.15, 25.32], [-5.12, -0.54, 25.32], [-1.49, 2.61, 25.32], [-4.82, -2.11, 22.92], [-1.18, 1.04, 22.92], [-7.54, -2.63, 22.91], [-5.73, -4.73, 22.92], [-7.24, -4.21, 20.67], [-3.62, -1.07, 20.49], [-4.5, -3.69, 20.56], [-6.34, -1.56, 20.54], [-7.87, -1.08, 18.21], [-6.07, -3.16, 18.33], [-5.18, -0.54, 17.87], [-1.46, 2.57, 18.32]], "relaxed_positions_A": [[-5.45, -1.06, 6.79], [-5.44, -3.14, 9.57], [-3.64, -2.15, 12.48], [-5.41, -3.04, 15.47], [-7.26, 2.09, 6.79], [-7.26, 0.0, 9.57], [-5.43, 1.02, 12.48], [-7.27, -0.03, 15.28], [-3.63, 2.09, 6.79], [-3.63, 0.0, 9.57], [-1.78, 1.01, 12.48], [-3.6, -0.04, 15.27], [-5.45, 5.23, 6.79], [-5.44, 3.15, 9.57], [-3.59, 4.15, 12.48], [-5.43, 3.15, 15.28], [-7.26, -4.2, 6.79], [-9.07, 3.15, 9.57], [-7.25, 4.19, 12.5], [-8.97, 3.06, 15.48], [-1.81, 5.23, 6.79], [-1.81, 3.15, 9.57], [-7.27, -2.13, 12.49], [-1.9, 3.08, 15.48], [-1.81, -1.06, 6.79], [-3.63, 6.29, 9.57], [-1.8, 7.34, 12.49], [-3.62, 6.27, 15.35], [-3.61, 6.29, 27.73], [-7.25, 3.14, 27.86], [-8.15, 0.53, 27.86], [-0.88, -0.53, 27.86], [-2.4, -0.0, 25.34], [-2.4, 7.34, 25.41], [-6.94, -5.78, 25.41], [-3.32, -2.62, 25.41], [-8.45, 2.09, 23.0], [-4.82, 5.24, 23.0], [-2.1, -1.58, 23.0], [-2.1, 5.76, 23.0], [-3.61, 6.28, 20.54], [-7.22, 3.13, 20.61], [-8.15, 0.53, 20.57], [-0.9, -0.54, 20.63], [-2.38, -0.02, 18.27], [-2.35, 7.36, 18.03], [-6.92, -5.72, 18.35], [-3.38, -2.6, 18.03], [-5.43, 1.05, 27.73], [-1.81, 4.18, 27.86], [-2.71, 1.58, 27.86], [-4.51, 3.66, 27.86], [-6.03, 4.19, 25.34], [-4.21, 2.1, 25.41], [-3.31, 4.71, 25.41], [-6.95, 1.57, 25.41], [-3.01, 3.14, 23.0], [-6.64, -0.01, 23.0], [-5.73, 2.61, 23.0], [-3.92, 0.52, 23.0], [-5.43, 1.04, 20.55], [-1.8, 4.2, 20.64], [-2.72, 1.55, 20.61], [-4.5, 3.65, 20.56], [-6.02, 4.21, 18.26], [-4.18, 2.05, 17.98], [-3.29, 4.64, 18.02], [-6.93, 1.61, 17.98], [-7.24, -4.19, 27.73], [-3.62, -1.06, 27.86], [-4.52, -3.66, 27.86], [-6.32, -1.58, 27.86], [-7.85, -1.05, 25.34], [-6.03, -3.15, 25.41], [-5.12, -0.54, 25.41], [-1.5, 2.62, 25.41], [-4.82, -2.1, 23.0], [-1.19, 1.04, 23.0], [-7.55, -2.63, 23.0], [-5.73, -4.73, 23.0], [-7.25, -4.2, 20.72], [-3.63, -1.07, 20.57], [-4.51, -3.68, 20.63], [-6.34, -1.56, 20.61], [-7.87, -1.06, 18.27], [-6.08, -3.16, 18.34], [-5.17, -0.54, 17.98], [-1.47, 2.58, 18.37]], "largest_force_eV_per_A": 0.025}, "run_times": ["structure search with the learned potential PET-MAD and D3 (88 atoms): 131 s on 16 vCPUs (AMD EPYC).", "r²SCAN+rVV10 relaxation of a slab in our DFT code, 2 runs (60 to 88 atoms): 99 to 205 s each on 16 vCPUs (Intel Xeon).", "r²SCAN+rVV10 single point of a slab in our DFT code, 2 runs (60 to 88 atoms): 46 to 157 s each on 16 vCPUs (Intel Xeon).", "r²SCAN+rVV10 relaxation of a slab in our DFT code (28 atoms): 115 s on 16 vCPUs (AMD EPYC).", "r²SCAN+rVV10 single point of a slab in our DFT code (28 atoms): 67 s on 16 vCPUs (AMD EPYC)."]}